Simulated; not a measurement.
{"material": "amorphous SiO₂/largely crystalline HfO₂ with an oxide layer of 75% Ge and 25% Ce", "family": "dipole layers between amorphous silica and largely crystalline hafnia", "design": {"dopant": "Ge", "codopant": "Ce", "share": 25}, "added_cations_1e14_per_cm2": {"Ce": 1.81, "Ge": 5.44}, "method": "Learned potentials made this structure. NEP89 quenched the two films, and PET-MAD relaxed them, and then, with every mass set to 25 u, melted the middle of the stack at 5000 K, held it at 3200 K for 4.5 ps, cooled it to 1400 K in 9 ps and then to 100 K, and relaxed it. r²SCAN at 500 eV (PAW, Γ point, dipole correction) then relaxed it for up to 12 steps, towards 0.12 eV/Å. Atoms tagged 0 stayed where the potentials put them, and those tagged 2 moved as one body. The undoped stacks' and crystalline oxides' values were calculated beforehand in the DFT code, with the same PAW files. A threshold shift is the vacuum step of a blank, which is the same stack with a layer of HfO₂, less this stack's.", "check_against_measurements": "This method missed its check: for six elements, differences between mean shifts were 0.32 V off, where 0.25 was allowed and predicting no change gives 0.44. That supports a large change's direction, and not its size. The other quantities are unchecked. No measured shift was compared for Ce. No measured shift was compared for Ge.", "limits": "There is no silicon channel, gate metal or fixed charge, and the layer was put at the interface by hand. The potentials have no explicit long-range electrostatics. PET-MAD's energies favour large dipoles more than r²SCAN's do, so it probably exaggerates differences between layers. The slab's free faces can set its gap. The melt's height is fixed by an assumed volume for each oxide, which the added thickness mostly repeats.", "note": "This is one small glass. Its step scatters from glass to glass by 0.6 to 1.2 V, depending on the layer, so only the mean of many is a prediction. A state's shares are as the DFT code divides it among the atoms, and another division would give other shares.", "zero_of_the_shifts": "The blank only adds HfO₂ to HfO₂, which should shift nothing, yet its vacuum step lies 0.26 ± 0.05 V from that of the stack with no layer, for an unknown cause. So the zero of these shifts is unsure by about that much, and those from the blank were mostly more negative than the measured ones.", "threshold_shift_of_all_cells_V": {"mean": -0.281, "standard_error": 0.07, "cells": 121, "mean_from_the_stack_with_no_layer": -0.006}, "r2SCAN": {"vacuum_step_hafnia_less_silica_eV": -1.458, "slab_gap_eV": 1.385, "highest_filled_state_shares": {"O": 0.94, "Si": 0.0, "Hf": 0.02, "Ge": 0.03, "Ce": 0.01}, "lowest_empty_state_shares": {"O": 0.03, "Si": 0.0, "Hf": 0.0, "Ge": 0.0, "Ce": 0.97}, "threshold_shift_V": -0.042, "largest_force_left_eV_per_angstrom": 0.105, "dopants": {"Ce": {"effective_coordination_number": 3.29, "oxygen_bond_angstrom": 2.102, "share_of_its_oxygens_on_Si": 0.43, "share_of_its_oxygens_on_Hf": 0.29}, "Ge": {"effective_coordination_number": 3.94, "oxygen_bond_angstrom": 1.75, "share_of_its_oxygens_on_Si": 0.43, "share_of_its_oxygens_on_Hf": 0.33}}, "Si_O_Si_bridges": 41, "oxygens_on_one_Si": 14, "O_O_bonds": 0}, "structure_from_the_learned_potentials": {"cell_angstrom": [10.5, 10.5, 29.0], "elements": "O Si O O O O Si O O O Si O O O Si O O Si O Si O Si O O O Si O Si Si O Si Si O O O O Si O O O O O Si O O O O O Si Si Si Si O O O O O O O O Si O O Si Si Si O O Si O Si O O Hf O Hf Hf Hf Hf O Hf O Hf Hf O O Hf O Hf O Hf O Hf O O Hf O O O Hf O Hf O O O O O O O O O O Hf O O O O O O O O O O O Hf Hf Hf O Hf O O Hf O O O O Hf O Hf O Hf O O O O O O Ge O Ge O O O Ge Ce O Ce O Ge O O O O O Ge Ge O O", "tags": "010100001001101001000101011101000010001111011110110101011011111010010011112211221221121212112222111112212221122121222111122212211112121112222121111111111111111111111111", "positions_angstrom": [[2.121, 7.28, 5.129], [6.432, 9.517, 9.654], [10.264, 1.556, 7.864], [7.37, 4.976, 13.124], [2.691, 8.242, 7.619], [8.355, 8.876, 6.684], [4.831, 10.38, 6.013], [0.05, 10.174, 5.904], [5.485, 2.044, 11.572], [6.27, 8.581, 8.252], [0.687, 0.964, 6.641], [2.531, 9.046, 10.612], [1.336, 2.393, 9.818], [10.127, 7.461, 5.5], [1.324, 6.731, 13.696], [0.096, 8.623, 7.916], [5.405, 4.219, 6.279], [4.966, 5.662, 10.09], [1.073, 3.748, 7.469], [0.381, 2.865, 8.624], [3.674, 9.359, 5.435], [9.109, 3.937, 10.606], [3.021, 3.514, 5.606], [7.618, 8.953, 10.633], [0.8, 4.905, 5.146], [9.499, 2.348, 15.542], [10.281, 6.303, 13.616], [4.319, 3.169, 11.95], [0.868, 6.426, 5.713], [4.518, 4.276, 10.787], [1.425, 3.586, 5.894], [3.498, 0.993, 8.236], [4.831, 1.484, 5.539], [4.603, 10.494, 7.606], [6.76, 0.656, 9.679], [6.742, 6.724, 6.522], [9.913, 8.779, 6.454], [4.023, 2.496, 7.838], [3.466, 0.804, 9.83], [2.69, 2.82, 11.938], [7.394, 10.359, 16.213], [8.762, 5.464, 10.91], [6.857, 8.356, 6.766], [3.773, 6.712, 10.339], [2.012, 7.14, 12.306], [9.71, 3.82, 9.133], [6.253, 6.215, 10.898], [1.055, 6.288, 7.332], [2.426, 7.456, 10.798], [7.522, 5.933, 11.84], [1.317, 7.613, 8.222], [8.103, 8.881, 12.173], [0.813, 2.128, 5.491], [1.457, 8.029, 14.715], [2.126, 0.716, 7.383], [6.572, 7.833, 15.453], [3.574, 0.004, 12.47], [6.137, 9.443, 5.77], [7.68, 3.142, 10.513], [1.275, 7.078, 9.736], [3.702, 10.105, 10.913], [0.734, 1.136, 12.205], [10.226, 1.901, 16.937], [5.452, 5.758, 6.893], [6.96, 1.741, 10.914], [3.242, 7.932, 6.101], [4.287, 6.706, 6.286], [5.086, 9.359, 10.525], [4.372, 2.923, 6.295], [5.309, 5.519, 8.499], [1.191, 2.502, 11.426], [8.01, 7.316, 12.57], [4.278, 1.793, 20.062], [7.555, 5.608, 18.534], [2.543, 3.334, 21.85], [4.293, 4.748, 22.335], [4.28, 5.308, 18.035], [9.626, 3.389, 19.802], [4.293, 9.996, 22.349], [6.047, 5.86, 22.055], [6.205, 8.418, 19.702], [9.542, 3.331, 21.854], [0.793, 4.746, 22.335], [2.33, 8.418, 19.779], [0.998, 10.197, 16.102], [2.543, 0.608, 22.053], [9.56, 8.765, 19.612], [4.292, 8.622, 23.821], [0.925, 0.565, 18.1], [7.789, 3.373, 23.808], [4.239, 0.403, 18.58], [4.268, 4.342, 20.098], [9.544, 2.08, 23.437], [2.542, 8.582, 21.865], [4.29, 3.376, 23.806], [0.794, 9.994, 22.349], [9.57, 1.174, 14.391], [7.724, 4.493, 20.285], [0.81, 9.895, 20.122], [0.951, 5.873, 18.496], [4.335, 9.5, 20.179], [7.795, 4.746, 22.339], [0.793, 6.18, 23.866], [7.741, 9.69, 20.252], [4.294, 0.937, 23.866], [6.04, 3.336, 21.851], [6.041, 8.584, 21.866], [0.645, 2.068, 19.536], [8.077, 2.174, 19.378], [0.794, 0.936, 23.867], [0.796, 3.375, 23.806], [9.454, 10.298, 18.254], [2.543, 7.327, 23.445], [5.48, 9.15, 17.898], [7.799, 6.18, 23.869], [9.543, 0.603, 22.058], [6.045, 0.609, 22.055], [0.557, 7.322, 19.971], [8.005, 2.538, 16.114], [4.37, 4.14, 16.354], [0.711, 5.585, 16.466], [9.544, 5.858, 22.051], [9.541, 8.58, 21.864], [4.293, 6.181, 23.865], [6.043, 2.919, 19.747], [7.792, 9.994, 22.351], [6.044, 2.084, 23.436], [9.549, 4.924, 18.523], [2.55, 3.073, 19.691], [10.071, 3.753, 14.9], [2.562, 9.681, 18.241], [2.544, 2.085, 23.435], [6.014, 1.347, 18.247], [2.542, 5.86, 22.05], [2.399, 4.378, 18.176], [4.356, 6.73, 16.653], [7.957, 1.153, 17.581], [7.794, 0.935, 23.871], [9.545, 7.326, 23.445], [0.793, 8.622, 23.821], [6.045, 7.329, 23.446], [2.852, 6.752, 18.885], [7.788, 8.62, 23.822], [5.731, 6.593, 19.089], [0.263, 7.899, 17.634], [8.069, 7.494, 19.085], [8.093, 1.178, 11.953], [1.222, 4.4, 15.32], [2.135, 2.915, 15.184], [9.597, 0.72, 12.712], [4.24, 1.41, 15.169], [0.915, 4.534, 20.243], [7.274, 9.592, 13.405], [7.648, 9.16, 15.064], [2.857, 0.026, 14.481], [9.22, 8.324, 15.262], [8.557, 5.824, 14.756], [9.61, 9.495, 12.373], [5.115, 8.211, 16.398], [4.116, 9.254, 15.432], [4.543, 3.641, 13.48], [6.089, 4.19, 18.253], [10.32, 3.426, 11.628], [2.713, 1.668, 18.089], [3.945, 3.141, 15.068], [0.343, 8.567, 16.017], [7.779, 5.638, 16.563], [2.113, 5.388, 14.17]]}, "structure_after_r2SCAN": {"cell_angstrom": [10.5, 10.5, 29.0], "elements": "O Si O O O O Si O O O Si O O O Si O O Si O Si O Si O O O Si O Si Si O Si Si O O O O Si O O O O O Si O O O O O Si Si Si Si O O O O O O O O Si O O Si Si Si O O Si O Si O O Hf O Hf Hf Hf Hf O Hf O Hf Hf O O Hf O Hf O Hf O Hf O O Hf O O O Hf O Hf O O O O O O O O O O Hf O O O O O O O O O O O Hf Hf Hf O Hf O O Hf O O O O Hf O Hf O Hf O O O O O O Ge O Ge O O O Ge Ce O Ce O Ge O O O O O Ge Ge O O", "tags": "010100001001101001000101011101000010001111011110110101011011111010010011112211221221121212112222111112212221122121222111122212211112121112222121111111111111111111111111", "positions_angstrom": [[2.121, 7.28, 5.129], [6.437, 9.465, 9.651], [10.264, 1.556, 7.864], [7.285, 4.812, 13.02], [2.691, 8.242, 7.619], [8.355, 8.876, 6.684], [4.831, 10.38, 6.013], [0.05, 10.174, 5.904], [5.488, 1.943, 11.482], [6.27, 8.581, 8.252], [0.687, 0.964, 6.641], [2.536, 8.97, 10.691], [1.362, 2.4, 9.791], [10.127, 7.461, 5.5], [1.276, 6.439, 13.611], [0.096, 8.623, 7.916], [5.405, 4.219, 6.279], [4.935, 5.596, 10.078], [1.073, 3.748, 7.469], [0.381, 2.865, 8.624], [3.674, 9.359, 5.435], [9.111, 3.87, 10.602], [3.021, 3.514, 5.606], [7.603, 8.829, 10.6], [0.8, 4.905, 5.146], [9.484, 2.034, 15.489], [10.242, 5.989, 13.548], [4.321, 3.047, 11.901], [0.868, 6.426, 5.713], [4.509, 4.202, 10.778], [1.425, 3.586, 5.894], [3.498, 0.993, 8.236], [4.831, 1.484, 5.539], [4.603, 10.494, 7.606], [6.808, 0.581, 9.644], [6.742, 6.724, 6.522], [9.913, 8.779, 6.454], [4.023, 2.496, 7.838], [3.434, 0.746, 9.821], [2.689, 2.718, 11.917], [7.311, 10.002, 16.162], [8.736, 5.394, 10.881], [6.857, 8.356, 6.766], [3.736, 6.637, 10.3], [1.976, 6.95, 12.264], [9.707, 3.808, 9.127], [6.214, 6.165, 10.88], [1.055, 6.288, 7.332], [2.403, 7.376, 10.792], [7.48, 5.829, 11.792], [1.317, 7.613, 8.222], [8.112, 8.726, 12.122], [0.813, 2.128, 5.491], [1.414, 7.699, 14.664], [2.126, 0.716, 7.383], [6.51, 7.532, 15.252], [3.579, -0.012, 12.458], [6.137, 9.443, 5.77], [7.702, 3.052, 10.5], [1.242, 7.07, 9.726], [3.7, 10.058, 10.91], [0.707, 1.024, 12.088], [10.206, 1.58, 16.88], [5.452, 5.758, 6.893], [6.982, 1.654, 10.886], [3.242, 7.932, 6.101], [4.287, 6.706, 6.286], [5.09, 9.334, 10.523], [4.372, 2.923, 6.295], [5.309, 5.519, 8.499], [1.188, 2.427, 11.397], [7.996, 7.175, 12.557], [4.239, 1.419, 19.955], [7.533, 5.244, 18.451], [2.514, 2.928, 21.741], [4.264, 4.342, 22.227], [4.255, 4.98, 17.957], [9.603, 3.011, 19.695], [4.264, 9.589, 22.24], [6.019, 5.454, 21.946], [6.174, 8.053, 19.599], [9.513, 2.924, 21.745], [0.764, 4.339, 22.227], [2.3, 8.045, 19.669], [0.97, 9.873, 16.021], [2.514, 0.202, 21.944], [9.522, 8.385, 19.498], [4.263, 8.215, 23.712], [0.893, 0.2, 18.039], [7.76, 2.966, 23.7], [4.21, 0.044, 18.47], [4.244, 3.968, 19.994], [9.515, 1.673, 23.329], [2.513, 8.176, 21.757], [4.261, 2.97, 23.698], [0.765, 9.587, 22.24], [9.623, 0.865, 14.34], [7.71, 4.112, 20.179], [0.772, 9.51, 20.01], [0.917, 5.497, 18.387], [4.306, 9.121, 20.068], [7.766, 4.34, 22.23], [0.764, 5.774, 23.758], [7.713, 9.319, 20.142], [4.265, 0.531, 23.757], [6.011, 2.929, 21.743], [6.012, 8.177, 21.757], [0.626, 1.692, 19.457], [8.052, 1.796, 19.292], [0.765, 0.53, 23.759], [0.767, 2.968, 23.698], [9.426, 9.932, 18.14], [2.515, 6.921, 23.336], [5.453, 8.782, 17.791], [7.77, 5.773, 23.76], [9.514, 0.196, 21.949], [6.016, 0.202, 21.946], [0.527, 6.944, 19.852], [7.976, 2.188, 16.028], [4.374, 3.832, 16.281], [0.733, 5.243, 16.356], [9.516, 5.452, 21.942], [9.512, 8.173, 21.755], [4.264, 5.775, 23.756], [6.013, 2.548, 19.639], [7.763, 9.587, 22.242], [6.015, 1.678, 23.327], [9.522, 4.539, 18.399], [2.523, 2.7, 19.581], [10.03, 3.438, 14.825], [2.527, 9.314, 18.138], [2.515, 1.678, 23.326], [5.987, 0.986, 18.16], [2.513, 5.454, 21.942], [2.38, 4.015, 18.081], [4.352, 6.398, 16.556], [7.929, 0.791, 17.5], [7.765, 0.528, 23.762], [9.516, 6.92, 23.336], [0.765, 8.215, 23.712], [6.016, 6.923, 23.338], [2.818, 6.388, 18.774], [7.76, 8.214, 23.714], [5.706, 6.227, 19.016], [0.209, 7.546, 17.532], [8.035, 7.125, 18.984], [8.088, 1.068, 11.939], [1.191, 4.08, 15.172], [2.139, 2.611, 15.036], [9.598, 0.551, 12.631], [4.249, 1.129, 15.164], [0.882, 4.153, 20.132], [7.296, 9.453, 13.346], [7.614, 8.868, 14.966], [2.822, -0.2, 14.459], [9.178, 8.03, 15.177], [8.479, 5.532, 14.672], [9.625, 9.332, 12.271], [5.09, 7.884, 16.273], [4.055, 8.953, 15.364], [4.587, 3.411, 13.454], [6.071, 3.831, 18.159], [10.325, 3.358, 11.616], [2.682, 1.301, 17.972], [3.951, 2.853, 14.994], [0.299, 8.25, 15.936], [7.727, 5.376, 16.49], [2.069, 5.075, 14.019]]}, "run_times": ["melt and quench of 2 cells with the learned potential PET-MAD, 64 runs (168 atoms): 2,099 to 6,248 s each on 4 vCPUs (AMD EPYC, Intel Xeon).", "r²SCAN relaxation, 127 runs (168 atoms): 336 to 10,335 s each on 16 vCPUs (AMD EPYC, Intel Xeon).", "HSE06 single point, 4 runs (168 atoms): 605 to 1,280 s each on 16 vCPUs (AMD EPYC, Intel Xeon)."]}